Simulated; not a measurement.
{"formula": "Sr2AgAu6Ga", "space_group": "C2/m", "property": "relaxed structure and formation energy", "method": {"name": "r²SCAN", "program": "dft", "known_error": "On alloys and other crystals with few anions or none in our tests, it missed measured formation enthalpies by 0.05 eV per atom and volumes by 1.5% on average. Its competing phases and elements may have used any of our builds. Put on one zero, their energies agreed within 0.13 meV per atom in nine of ten, but about one magnetic run in fifty ended in another state."}, "notes": ["A learned potential took the relaxation's first steps, and DFT finished it. No distortion of lower symmetry was looked for, except any that an order of spins or orbitals brings, so the crystal may be unstable against one.", "The values with spin–orbit coupling rest on a further run, with no atom moved. All the others leave it out.", "The hull is built from a list of measured and predicted phases of these elements, in the same method. Most of those were relaxed by a learned potential and then loosely by DFT, which in a few left the potential's cell as it was.", "In our tests the cohesive energies of 22 transition metals missed by 0.4 eV per atom on average, and a compound carries its elements' errors in proportion.", "The states at the Fermi level are averaged over about 0.1 eV.", "A label such as Au1 counts that element's sites, in the structure's order.", "The formation energy is relative to fcc Sr (ferromagnetic in r²SCAN, unlike the real metal; the moments lower that metal by about 8 meV per Sr atom), fcc Ag, fcc Au and α-Ga.", "Our list of phases has no other structure of this formula, so none was compared."], "values": {"formation_energy_eV_per_atom": -0.48, "energy_above_hull_meV_per_atom": 84, "cohesive_energy_eV_per_atom": 3.46, "band_gap_eV": 0.0, "states_at_fermi_level_per_eV_per_atom": 0.31, "unenhanced_sommerfeld_coefficient_mJ_per_K2_per_mol_of_atoms": 0.74, "density_g_per_cm3": 10.77, "volume_Å3_per_atom": 23.65, "magnetic_order": "none", "formation_energy_with_spin_orbit_eV_per_atom": -0.482, "band_gap_with_spin_orbit_eV": 0.0, "states_at_fermi_level_with_spin_orbit_per_eV_per_atom": 0.32, "dimensions_of_bonding": 3, "is_polar": false, "nearest_neighbours_Å": {"Au–Ga": 2.57, "Ag–Au": 2.75, "Sr–Au": 3.25}, "neighbours": {"Sr": "9 Au at 3.25 to 3.72 Å and 2 Ag at 3.55 Å", "Ag": "6 Au (4 at 2.75 and 2 at 2.77 Å) and 4 Sr at 3.55 Å", "Au1": "1 Ga at 2.62 Å, 1 Ag at 2.77 Å, 6 Au (2 at 2.86, 2 at 2.91 and 2 at 3.38 Å) and 3 Sr (2 at 3.25 and 1 at 3.69 Å)", "Au2": "1 Ga at 2.57 Å, 4 Au at 2.74 to 2.91 Å, 1 Ag at 2.75 Å and 3 Sr (1 at 3.27, 1 at 3.39 and 1 at 3.72 Å)", "Ga": "6 Au (4 at 2.57 and 2 at 2.62 Å)"}, "shortest_distances_of_other_pairs_Å": {"Sr–Ga": 3.76}, "lowest_mixture_of_other_formulas": [{"formula": "Sr2Au6Ga3", "space_group": "R-3c", "share_of_atoms": 0.367, "formation_energy_eV_per_atom": -0.605, "structure_is_from": "the Materials Project"}, {"formula": "SrAu2", "space_group": "Imma", "share_of_atoms": 0.3, "formation_energy_eV_per_atom": -0.793, "structure_is_from": "the Materials Project"}, {"formula": "SrAu5", "space_group": "P6/mmm", "share_of_atoms": 0.2, "formation_energy_eV_per_atom": -0.482, "structure_is_from": "the Materials Project"}, {"formula": "Ag3Au", "space_group": "Pm-3m", "share_of_atoms": 0.133, "formation_energy_eV_per_atom": -0.059, "structure_is_from": "the Materials Project"}], "energy_above_that_mixture_meV_per_atom": 84}, "structure": {"cell": {"a": 12.663, "b": 5.506, "c": 9.093, "beta": 131.75}, "sites": [["Sr", "4i", 0.264, 0, 0.8105], ["Ag", "2a", 0, 0, 0], ["Au", "4i", 0.2497, 0, 0.3916], ["Au", "8j", -0.0026, 0.2485, 0.7354], ["Ga", "2d", 0, 0.5, 0.5]], "relaxed_in": "r²SCAN", "before_relaxation": {"source": "a calculated one from the Alexandria database", "space_group": "C2/m", "cell": {"a": 12.792, "b": 5.524, "c": 9.237, "beta": 131.66}, "sites": [["Sr", "4i", 0.2659, 0, 0.8079], ["Ag", "2a", 0, 0, 0], ["Au", "4i", 0.2494, 0, 0.3971], ["Au", "8j", 0.0036, 0.249, 0.7418], ["Ga", "2d", 0, 0.5, 0.5]]}}, "notes_on_the_results": {"notes": ["No lower state came from starting with parallel spins."]}, "run_times": {"relaxation_and_ground_state": ["The learned potential PET-MAD, first guess at the structure, which DFT may not use (10 atoms): 13 s on 4 vCPUs (AMD EPYC).", "r²SCAN single point, 2 runs (10 atoms): 22 s (45 k-points, spin-polarised) and 40 s (160 k-points, light settings) on 4 vCPUs (Intel Xeon).", "r²SCAN single point, 3 runs (10 atoms): from 11 s (384 k-points) to 17 s (160 k-points, spin-polarised, light settings) on 16 vCPUs (Intel Xeon), summing to 44 s.", "r²SCAN relaxation, 2 runs (10 atoms): 11 s (180 k-points, 5 steps) and 38 s (384 k-points, 4 steps) on 16 vCPUs.", "r²SCAN single point with band energies (10 atoms, 200 k-points, bands at 276 k-points): 64 s on 16 vCPUs (Intel Xeon).", "r²SCAN single point with density of states (10 atoms, 108 k-points, 864-point k-mesh for the density of states): 18 s on 16 vCPUs (Intel Xeon).", "r²SCAN+SOC single point with density of states (10 atoms, 108 k-points, 864-point k-mesh for the density of states): 41 s on 16 vCPUs (AMD EPYC).", "Together these used 63 vCPU-minutes."]}}